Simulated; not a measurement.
{"formula": "Ag(NH3)Br", "space_group": "P2_1/m", "property": "infrared spectrum", "method": {"name": "r²SCAN+rVV10, from the harmonic vibrations at Γ and the Born charges, with the response to a field in r²SCAN", "program": "dft", "known_error": "In our tests of r²SCAN on 200 measured infrared and Raman lines of 41 crystals, half of the frequencies were within 1.6% and nine in ten within 7%, soft ones worst, but no intensity was compared with a measurement."}, "notes": ["By symmetry, the optical modes are 11Ag + 7Bg, seen in Raman spectra alone; and 6Au + 9Bu, seen in infrared spectra alone.", "Only a few kinds of bond are examined in naming a mode's motion, so it may also stretch others.", "The lines are at their harmonic, transverse frequencies. Stability away from Γ wasn't calculated. Intensities are areas, averaged over directions and for a mole of the formula as it's written. A relative one has the largest as 100, and is null where symmetry forbids the line. Brackets give the direction of the field that is absorbed. Only the main shares of the kinetic energy are given.", "Harmonic stretches of bonds to H lie several per cent above the real ones.", "The remaining notes are on the crystal's structure and ground state.", "r²SCAN+rVV10 puts Cu's and Ag's filled d levels too high, so such a compound's gap is typically 0.6 to 1.1 eV too narrow, and can close."], "structure": {"cell": {"a": 4.172, "b": 5.734, "c": 6.741, "beta": 96.37}, "sites": [["Ag", "2e", 0.1591, 0.25, 0.0269], ["N", "2e", 0.9575, 0.25, 0.3127], ["H", "2e", 0.1343, 0.25, 0.4298], ["H", "4f", 0.1835, 0.607, 0.674], ["Br", "2e", 0.5394, 0.25, 0.7561]], "relaxed_in": "r²SCAN+rVV10", "starting_structure": "a measured one from the Crystallography Open Database"}, "values": {"infrared_active_lines": 15, "strongest_line_cm-1": 3488, "its_intensity_km_per_mol": 605, "total_intensity_km_per_mol": 1840, "highest_polar_longitudinal_frequency_cm-1": 3503, "lines": [{"frequency_cm-1": 38, "symmetry": "Ag", "relative_intensity": null, "raman_active": true, "kinetic_energy": "Ag 71%, Br 24%"}, {"frequency_cm-1": 41, "symmetry": "Ag", "relative_intensity": null, "raman_active": true, "kinetic_energy": "Ag 75%, Br 21%"}, {"frequency_cm-1": 45, "symmetry": "Bg", "relative_intensity": null, "raman_active": true, "kinetic_energy": "Br 65%, Ag 25%"}, {"frequency_cm-1": 50, "symmetry": "Au (∥ b)", "relative_intensity": 2, "raman_active": false, "kinetic_energy": "Br 48%, Ag 47%"}, {"frequency_cm-1": 54, "symmetry": "Bg", "relative_intensity": null, "raman_active": true, "kinetic_energy": "Ag 74%, Br 21%"}, {"frequency_cm-1": 64, "symmetry": "Bu (⊥ b)", "relative_intensity": 3, "raman_active": false, "kinetic_energy": "Ag 47%, Br 46%"}, {"frequency_cm-1": 72, "symmetry": "Ag", "relative_intensity": null, "raman_active": true, "kinetic_energy": "Br 91%"}, {"frequency_cm-1": 147, "symmetry": "Ag", "relative_intensity": null, "raman_active": true, "kinetic_energy": "N 73%, H 22%", "motion": "shifts NH₃ groups"}, {"frequency_cm-1": 149, "symmetry": "Bu (⊥ b)", "relative_intensity": 4, "raman_active": false, "kinetic_energy": "N 40%, Br 33%, Ag 15%"}, {"frequency_cm-1": 165, "symmetry": "Au (∥ b)", "relative_intensity": 3, "raman_active": false, "kinetic_energy": "N 65%, H 21%", "motion": "shifts NH₃ groups"}, {"frequency_cm-1": 170, "symmetry": "Ag", "relative_intensity": null, "raman_active": true, "kinetic_energy": "Br 59%, Ag 30%"}, {"frequency_cm-1": 173, "symmetry": "Bu (⊥ b)", "relative_intensity": 4, "raman_active": false, "kinetic_energy": "Br 43%, N 31%, Ag 17%"}, {"frequency_cm-1": 182, "symmetry": "Bg", "relative_intensity": null, "raman_active": true, "kinetic_energy": "N 64%, H 23%", "motion": "shifts NH₃ groups"}, {"frequency_cm-1": 202, "symmetry": "Bg", "relative_intensity": null, "raman_active": true, "kinetic_energy": "H 99%", "motion": "turns NH₃ groups"}, {"frequency_cm-1": 258, "symmetry": "Au (∥ b)", "relative_intensity": 0, "raman_active": false, "kinetic_energy": "H 99%", "motion": "turns NH₃ groups"}, {"frequency_cm-1": 378, "symmetry": "Bu (⊥ b)", "relative_intensity": 0, "raman_active": false, "kinetic_energy": "N 70%, Ag 15%", "motion": "shifts NH₃ groups"}, {"frequency_cm-1": 379, "symmetry": "Ag", "relative_intensity": null, "raman_active": true, "kinetic_energy": "N 70%, H 15%", "motion": "shifts NH₃ groups"}, {"frequency_cm-1": 602, "symmetry": "Bg", "relative_intensity": null, "raman_active": true, "kinetic_energy": "H 88%", "motion": "turns NH₃ groups"}, {"frequency_cm-1": 609, "symmetry": "Au (∥ b)", "relative_intensity": 36, "raman_active": false, "kinetic_energy": "H 89%", "motion": "turns NH₃ groups"}, {"frequency_cm-1": 616, "symmetry": "Ag", "relative_intensity": null, "raman_active": true, "kinetic_energy": "H 90%", "motion": "turns NH₃ groups"}, {"frequency_cm-1": 626, "symmetry": "Bu (⊥ b)", "relative_intensity": 18, "raman_active": false, "kinetic_energy": "H 90%", "motion": "turns NH₃ groups"}, {"frequency_cm-1": 1182, "symmetry": "Ag", "relative_intensity": null, "raman_active": true, "kinetic_energy": "H 84%, N 16%", "motion": "bends NH₃ groups"}, {"frequency_cm-1": 1197, "symmetry": "Bu (⊥ b)", "relative_intensity": 39, "raman_active": false, "kinetic_energy": "H 85%, N 15%", "motion": "bends NH₃ groups"}, {"frequency_cm-1": 1610, "symmetry": "Au (∥ b)", "relative_intensity": 0, "raman_active": false, "kinetic_energy": "H 95%", "motion": "bends NH₃ groups"}, {"frequency_cm-1": 1645, "symmetry": "Bu (⊥ b)", "relative_intensity": 5, "raman_active": false, "kinetic_energy": "H 95%", "motion": "bends NH₃ groups"}, {"frequency_cm-1": 1652, "symmetry": "Bg", "relative_intensity": null, "raman_active": true, "kinetic_energy": "H 95%", "motion": "bends NH₃ groups"}, {"frequency_cm-1": 1659, "symmetry": "Ag", "relative_intensity": null, "raman_active": true, "kinetic_energy": "H 95%", "motion": "bends NH₃ groups"}, {"frequency_cm-1": 3368, "symmetry": "Bu (⊥ b)", "relative_intensity": 11, "raman_active": false, "kinetic_energy": "H 98%", "motion": "stretches N–H symmetrically"}, {"frequency_cm-1": 3373, "symmetry": "Ag", "relative_intensity": null, "raman_active": true, "kinetic_energy": "H 98%", "motion": "stretches N–H symmetrically"}, {"frequency_cm-1": 3475, "symmetry": "Bg", "relative_intensity": null, "raman_active": true, "kinetic_energy": "H 92%", "motion": "stretches N–H antisymmetrically"}, {"frequency_cm-1": 3475, "symmetry": "Au (∥ b)", "relative_intensity": 78, "raman_active": false, "kinetic_energy": "H 92%", "motion": "stretches N–H antisymmetrically"}, {"frequency_cm-1": 3479, "symmetry": "Ag", "relative_intensity": null, "raman_active": true, "kinetic_energy": "H 92%", "motion": "stretches N–H antisymmetrically"}, {"frequency_cm-1": 3488, "symmetry": "Bu (⊥ b)", "relative_intensity": 100, "raman_active": false, "kinetic_energy": "H 92%", "motion": "stretches N–H antisymmetrically"}]}, "ground_state": {"method": "r²SCAN+rVV10", "program": "dft", "energy_above_hull_meV_per_atom": 64, "magnetic_order": "none"}, "notes_on_the_results": {"notes": ["The Born charges, as means over directions and each element's atoms, are 1.06 for Ag, −0.95 for N, 0.36 for H and −1.21 for Br. A line's dipole needn't follow from the mean Born charges, since their principal values run from 0.16 to 0.67 for H."]}, "run_times": {"this_property": ["r²SCAN+rVV10 finite-difference Γ-point phonons with their ground state (12 atoms, 90 k-points): 55 s on 16 vCPUs (AMD EPYC).", "r²SCAN DFPT permittivity and Born charges with their ground state (12 atoms, 90 k-points, further k-points of its own for the field's response): 13 s on 16 vCPUs (AMD EPYC).", "Together these used 18 vCPU-minutes."]}}